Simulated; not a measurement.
{"formula": "Al2O3", "space_group": "C2/m", "property": "point defect", "of": {"defect": "interstitial H"}, "method": {"name": "r²SCAN supercell at one k-point, searched from several starting structures in PBEsol, corrected for its size, and set against HSE06's band edges, with the energies of the states that are stable or nearly so from a larger supercell of 190 atoms", "program": "VASP 6.6.1, with our DFT code for the band edges and the permittivity, and pydefect 0.10.1 for the correction", "known_error": "Hydrogen's levels were 0.07 eV from measured ones on average in eight semiconductors, though in wide gaps it came out deep where a shallow state is also seen; formation energies were 0.5 eV off for Schottky and Frenkel pairs, nearly all in halides, and a like calculation of neutral oxygen vacancies was 0.8 eV off; those tests had no larger supercell."}, "notes": ["Charges from +1 to −1 were calculated, in a supercell of 100 atoms whose images lie 10.2 Å apart. There, at one mean-value k-point, away from Γ, VASP relaxed 23 defect structures with PBEsol, and then, with r²SCAN, the best at each charge that the defect held. A relaxation stops, often at its first step in the second functional, once it is predicted to gain under 4 meV more in the first or 8 meV in the second, and that gain is counted. One that runs out of steps may have up to 50 meV left. The size correction (after Kumagai and Oba) uses a static permittivity of 8.0 to 8.5 by axis.", "Only its likeliest places were calculated, so a lower one may have been missed. Only the nearest neighbours are listed, so longer bonds may be left out. HSE06 often makes so wide a gap too narrow, by a few tenths of an eV or, in the widest, by over 2 eV, so levels may lie further from one edge or both than is given, and one just inside the true gap may be missed. The edges' error also passes into the formation energies of charged states, and of those with a shallow or localised carrier.", "The remaining notes are on the crystal's structure and ground state.", "A real form can lie above another if it is made at high pressure or temperature. DFT can also misrank two forms, as r²SCAN puts rutile above anatase, and hcp Co above bcc.", "The gap in r²SCAN is typically 20 to 30% too narrow, by our tests."], "structure": {"cell": {"a": 11.809, "b": 2.91, "c": 5.62, "beta": 104.05}, "sites": [["Al", "4i", 0.0904, 0, 0.2957], ["Al", "4i", 0.342, 0, 0.1828], ["O", "4i", 0.1606, 0, 0.6089], ["O", "4i", 0.1735, 0, 0.067], ["O", "4i", 0.4952, 0, 0.7573]], "relaxed_in": "r²SCAN", "starting_structure": "a measured one from the Crystallography Open Database"}, "values": {"host_band_gap_eV": 6.56, "stable_charges": [1, -1], "transition_levels": [{"charges": "+1/-1", "above_valence_band_eV": 4.34, "below_conduction_band_eV": 2.22}], "formation_energy_with_fermi_level_at_valence_band_top_eV": {"+1": -1.74, "0": 3.53, "-1": 6.95}, "formation_energy_with_fermi_level_in_mid_gap_eV": 1.54, "growth_for_these_energies": {"favours_the_defect": "most", "chemical_potentials_from_elements_at_0_K_eV": {"H": -0.71}, "in_equilibrium_with": ["H₂ gas at 1000 K and 1 bar"]}}, "ground_state": {"method": "r²SCAN", "program": "our DFT code", "energy_above_hull_meV_per_atom": 21, "magnetic_order": "none"}, "notes_on_the_results": {"notes": ["Aligned by the mean electrostatic potential, HSE06's valence-band top lies 0.91 eV below r²SCAN's, and its conduction-band bottom 0.09 eV above r²SCAN's, whose gap is 5.56 eV with the supercell's settings. Unless it is said below, a deep level stays put while those edges move, so its depth changes by that edge's shift.", "With r²SCAN, VASP also relaxed the states that are stable or nearly so in a larger supercell, of 190 atoms whose images lie 12.9 Å apart, and corrected them likewise. That changed their energies by −0.01 eV at +1, 0.00 eV at 0 and +0.01 eV at −1. The results include those changes, while the structures and any other state's energy are the first cell's. Counting from the valence-band top, the first cell alone gave (+1/−1) at 4.33 eV.", "The level (+1/−1) takes more than one electron at once (negative U), and there the charge 0 lies 0.92 eV higher.", "At a charge of +1, it has 2 O at 1.12 to 1.30 Å. At a charge of −1, it has 2 Al at 1.60 Å.", "H₂ is taken as no richer than at 1000 K and 1 bar, and all else is at 0 K. Steam and hydrogen's other gaseous compounds are counted only as solids at 0 K, so in a crystal that hydrogen reduces easily the true formation energy is higher. With the Fermi level less than 1.74 eV above the valence-band top its energy is below zero, so it would form until it had pushed the Fermi level back.", "The remaining notes are on the crystal's structure and ground state.", "The crystal lies 21 meV per atom above another structure of this formula, a measured one (COD 2300448) in space group R-3c."]}, "run_times": {"this_property": ["Our DFT code, r²SCAN single point (10 atoms, 96 k-points): 4 s on 4 vCPUs (AMD EPYC 9R45).", "Our DFT code, HSE06 single point with band energies (10 atoms, 80 k-points, bands at 3 k-points): 26 s on 16 vCPUs (AMD EPYC).", "Our DFT code, r²SCAN single point with band energies (10 atoms, 200 k-points, bands at 4 k-points): 7 s on 4 vCPUs (AMD EPYC).", "Our DFT code, r²SCAN DFPT Γ-point phonons, permittivity and Born charges with their ground state (10 atoms, 96 k-points, further k-points of its own for the field's response): 26 s on 4 vCPUs (Intel Xeon 6975P-C).", "pydefect, finite-size charge corrections, 24 runs: 2 to 3 s each on 4 vCPUs (AMD EPYC), summing to 51 s.", "Its runs, timed or not, include those on the perfect crystal, and any on an element, but not those behind its hull of competing phases."]}}